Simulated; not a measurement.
{"formula": "LiSH", "space_group": "Pmc2_1", "property": "orbital make-up of the electronic states", "method": {"name": "r²SCAN, with Löwdin's projections of the states", "program": "our DFT code", "known_error": "In our tests on 61 crystals, our DFT code and VASP agreed within 0.05 eV on a centre and 1 point on a share nine times in ten, but another choice of orbitals often changes a share by 10 to 60% of itself, and typically moves a centre by 0.1 eV, or by 0.3 for an early metal's d and 0.7 for a metal's p."}, "notes": ["Our DFT code projects the states on free atoms' orbitals, made orthogonal by Löwdin's method, and our own script averages over energy, so counts and shares are approximate.", "A shell's centre is the mean energy of the middle 80% of its filled states, over all its element's atoms, and its marks are the means around their 10% and 90% points. Its count includes its share of the bonds, so a formally empty shell has one too.", "Energies are from the valence-band top, and states are counted down to −12 eV, or −17 for S 3p. A shell may have gaps between its marks, so its centre is a mean and needn't be a level. Weight in a distant band can pull a mark far out, and the centre too.", "The shares of the highest filled and the lowest empty state are means over any states that are degenerate with them. Those within 0.3 eV can differ, since a flatter band nearby can outweigh that state.", "The remaining notes are on the crystal's structure and ground state.", "The gap in r²SCAN is typically 20 to 30% too narrow, by our tests."], "caution": "Some of these results are doubtful; see the notes after them.", "values": {"filled_shells": {"H 1s": {"electrons_per_atom": 0.5, "centre_eV": -4.29, "lower_mark_eV": -5.1, "upper_mark_eV": -3.3}, "S 3p": {"electrons_per_atom": 5.0, "centre_eV": -1.77, "lower_mark_eV": -4.5, "upper_mark_eV": -0.6}}, "shares_within_0.3_eV_of_the_valence_band_top_percent": {"S 3p": 98, "the rest": 2}, "shares_within_0.3_eV_of_the_conduction_band_bottom_percent": {"H 1s": 36, "S 3p": 22, "the rest": 41}, "shares_of_the_highest_filled_state_percent": {"S 3p": 99, "the rest": 1}, "shares_of_the_lowest_empty_state_percent": {"H 1s": 33, "S 3p": 19, "the rest": 48}}, "structure": {"cell": {"a": 6.113, "b": 3.928, "c": 7.853}, "sites": [["Li", "4c", 0.25, -0.0004, 0], ["H", "2a", 0, 0.375, 0.2496], ["H", "2b", 0.5, 0.4974, 0.3146], ["S", "2a", 0, 0.0328, 0.2491], ["S", "2b", 0.5, 0.5008, 0.4858]], "relaxed_in": "r²SCAN", "starting_structure": "a calculated one from the Alexandria database"}, "ground_state": {"method": "r²SCAN", "program": "our DFT code", "energy_above_hull_meV_per_atom": 0, "magnetic_order": "none"}, "notes_on_the_results": {"notes": ["The rest of the states lies in shells that aren't named, such as most elements' outer s, or in no orbital, as between the atoms. At the conduction-band bottom it is so large that the named shells are a poor description. Most metals' empty p shells aren't projected on, so their neighbours' counts and shares take in part of that weight."]}, "run_times": {"this_property": ["Our DFT code, r²SCAN single point with density of states (12 atoms, 112 k-points, 882-point k-mesh for the density of states): 18 s on 16 vCPUs (Intel Xeon)."]}}